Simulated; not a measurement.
{"formula": "Ca2PdAs", "space_group": "P2_1/m", "property": "optical response and colour of a metal", "method": {"name": "r²SCAN", "program": "dft", "known_error": "In our tests on 21 metals, its reflectance near 633 nm missed the measured one by 4 percentage points in the median, but by 19 to 28 in copper, TiN and AuAl₂, and in an earlier test by 38 in VN."}, "notes": ["The spectrum is that of independent particles, without local fields or spin–orbit coupling. The free electrons' damping isn't calculated, but taken as 0.1 eV. The transitions between bands are smeared by 0.1 eV, and their lifetimes, which would smooth peaks and dips, are left out.", "A reflectance is a flat surface's at normal incidence, and the colour is that of its mirror reflection in daylight. They and ε are means over polarisations. The film is free-standing and has that mean ε, and the sunlight is AM1.5G. The sphere is far smaller than the wavelength, and a value for a range is a mean over photon energy.", "The lowest plasmon is taken as the first energy at which ε₁ rises through zero with an ε₂ under 2, or under 5 if that zero is sharp. The strongest peak of energy loss can lie far higher. Over 8 eV ε₁ often grazes zero, so the plasmon can be many eV wide, and another zero could have counted. Its energy hasn't been tested against measurement."], "values": {"unscreened_plasma_energy_of_free_electrons_eV": 2.19, "least_unscreened_plasma_energy_over_polarisations_eV": 1.23, "polarisation_of_plasmon_and_onset": "in the direction in which the crystal conducts best", "lowest_plasmon_eV": 12.71, "interband_onset_eV": null, "reflectance_percent": {"450 nm": 40, "550 nm": 45, "633 nm": 40, "650 nm": 40}, "permittivity_at_633_nm": {"ε1": 8.5, "ε2": 12}, "interband_ε2": {"0.5 eV": 15, "0.75 eV": 3.9, "1 eV": 3.6, "1.25 eV": 9.3, "1.5 eV": 10, "2 eV": 12, "3 eV": 9.0, "5 eV": 5.0}, "colour_CIELAB": {"L*": 72, "a*": -5, "b*": 4, "C*": 6}, "sunlight_absorbed_by_an_opaque_piece_percent": 60, "daylight_through_a_10_nm_film_percent": 30, "width_of_hyperbolic_range_eV": 0.11, "absorption_of_a_small_sphere_in_water_um2_per_um3": {"400 to 700 nm": 17, "700 to 1350 nm": 4.5}, "mean_interband_ε2_from_800_to_2500_nm": 6.9}, "structure": {"cell": {"a": 5.732, "b": 4.429, "c": 7.997, "beta": 109.26}, "sites": [["Ca", "2e", 0.2014, 0.25, 0.422], ["Ca", "2e", 0.7111, 0.25, 0.933], ["Pd", "2e", 0.1616, 0.25, 0.7834], ["As", "2e", 0.6475, 0.25, 0.2942]], "relaxed_in": "r²SCAN", "starting_structure": "a calculated one from the Alexandria database"}, "ground_state": {"method": "r²SCAN", "program": "dft", "energy_above_hull_meV_per_atom": 136, "magnetic_order": "none"}, "notes_on_the_results": {"notes": ["The free electrons' plasma energy is 2.19 eV (2.6 along b, 2.4 at 22° from a and 1.2 at 41° from c). The plasmon is given for light polarised in the direction in which the crystal conducts best. That polarisation's ε₁ first rises through zero at 0.78 eV, but with an ε₂ of 5.5 that is too damped to count as a plasmon. The lowest zero that is sharp, or has little loss, is the plasmon at 12.71 eV.", "Up to 8 eV, the mean ε₂ of the transitions between bands has a local peak of 16 at 2.3 eV. For light polarised in the direction in which the crystal conducts best, the ε₂ of the transitions between bands is already over 1 at 0.3 eV, the lowest energy that is looked at, so no onset is given. A clear window, in which it stays under 1 just above the plasmon, is looked for only where the plasmon lies under 5 eV.", "At 633 nm, by axis, ε is 7.0 + 9.1i along a, 8.0 + 16i along b and 10 + 12i perpendicular to the ab plane. Depending on the polarisation, the reflectance runs from 34 to 45%, a contrast of 11 points.", "Between 0.5 and 5 eV, a small sphere of it in water absorbs with its most prominent peak at 0.78 eV, where its cross-section for each volume is 8.5 μm² per μm³ and ε is −3.4 + 6.0i for the polarisation that absorbs most. By 5 eV that cross-section has risen further, to 74. The sphere's plasmon needs ε₁ near −3.5 and a small ε₂.", "From 0.58 eV to 0.69 eV the crystal is hyperbolic: ε₁ is negative for one polarisation and positive for another, and in both larger in size than ε₂. The loss matters least at 0.60 eV, where ε is −13 + 9.8i along b and 6.8 + 5.0i at 54° from c. Its lower end is set by the positive ε₁, and just beyond it ε is 6.0 + 6.1i at 54° from c. Its upper end is set by the negative ε₁, and just beyond it ε is −7.9 + 7.9i at 34° from c."]}, "run_times": {"this_property": ["r²SCAN single point with independent-particle optics (8 atoms, 324 k-points, 138 bands, k·p interpolation between the k-points): 3.5 min on 4 vCPUs (Intel Xeon)."]}}